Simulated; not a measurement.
{"formula": "Mg8RuAg2", "space_group": "Immm", "property": "electric field gradients and quadrupole couplings", "method": {"name": "r²SCAN", "program": "dft", "known_error": "In our tests on 74 crystals, 83 quadrupole couplings of various elements lay typically 10% from the measured ones, and within 25% four times in five, though small ones can be far off."}, "notes": ["The gradients are for atoms at rest. Vzz is the tensor's principal value of largest size. A coupling is the size of eQVzz/h, for the isotope's tabulated quadrupole moment Q (Stone, IAEA, INDC(NDS)-0833, 2021). A site's number counts its element's sites in the structure's order."], "caution": "Some of these results are doubtful; see the notes after them.", "values": {"sites": {"Mg1": {"Vzz_1e21_V_per_m2": -0.17, "asymmetry": 0.53, "Vzz_axis": "along b (towards a neighbouring Mg)", "isotope": "25Mg", "quadrupole_coupling_size_MHz": 0.827, "highest_NQR_line_MHz": 0.236}, "Mg2": {"Vzz_1e21_V_per_m2": 1.59, "asymmetry": 0.64, "Vzz_axis": "along b", "isotope": "25Mg", "quadrupole_coupling_size_MHz": 7.63, "highest_NQR_line_MHz": 2.14}, "Mg3": {"Vzz_1e21_V_per_m2": -1.41, "asymmetry": 0.58, "Vzz_axis": "towards a neighbouring Ru", "isotope": "25Mg", "quadrupole_coupling_size_MHz": 6.8, "highest_NQR_line_MHz": 1.93}, "Ru": {"Vzz_1e21_V_per_m2": -3.85, "asymmetry": 0.91, "isotope": "101Ru", "quadrupole_coupling_size_MHz": 42.8, "highest_NQR_line_MHz": 11.5}, "Ag": {"Vzz_1e21_V_per_m2": 2.83, "asymmetry": 0.52}}}, "structure": {"cell": {"a": 4.544, "b": 7.567, "c": 12.255}, "sites": [["Mg", "4g", 0, 0.3041, 0], ["Mg", "4i", 0, 0, 0.136], ["Mg", "8l", 0, 0.2216, 0.3512], ["Ru", "2b", 0, 0.5, 0.5], ["Ag", "4j", 0.5, 0, 0.298]], "relaxed_in": "r²SCAN", "starting_structure": "a calculated one from the Alexandria database"}, "ground_state": {"method": "r²SCAN", "program": "dft", "energy_above_hull_meV_per_atom": 50, "magnetic_order": "none"}, "notes_on_the_results": {"notes": ["At Mg1, a coarser mesh of k-points changes the gradient by 8%.", "At Ru and Ag, a coarser mesh of k-points may change the gradient by up to a quarter, or by 0.04 × 10²¹ V/m² where it is small.", "Where the asymmetry is near 1, Vzz's sign and axis say little."]}, "run_times": {"this_property": ["r²SCAN single point with electric field gradients, 2 runs (11 atoms): 11 s (540 k-points) and 14 s (1,080 k-points) on 16 vCPUs (AMD EPYC)."]}}